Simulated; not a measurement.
{"formula": "HgCd2Te3", "space_group": "Cc", "property": "phonon spectrum", "method": {"name": "harmonic phonons by finite displacements in r²SCAN+rVV10", "program": "The DFT code for the forces and phonopy 4.13 for the dynamical matrices, with our own scripts for the force constants, their interpolation and the sums", "known_error": "In our tests of r²SCAN on insulators without moments, the highest optical frequency at Γ, without any longitudinal shift, was typically 1.3% from the measured one (91 crystals) and the entropy at 298 K 1.2% (62), with nine in ten within about 6 and 4%, but one soft polar mode was 30% too low. Those tests had phonopy's usual interpolation, and not this one, which hasn't been tested against measurement. It's least sure for the softest sound waves, which it can make too stiff or too soft, and so for the displacements, above all in layers, chains or molecules."}, "notes": ["The force constants are from frozen waves at 6 distinct wavevectors, on a superlattice that is at least 15 Å across.", "The LO–TO splitting is from Born charges and ε∞ found by perturbation theory with r²SCAN.", "The optical frequencies at Γ are without the shift of the longitudinal modes.", "The sums over the modes are given whether or not the crystal survives to each temperature, and leave out anharmonicity and thermal expansion.", "An instability between the calculated wavevectors could be missed, as could a weak one to a uniform strain.", "The Debye temperature is that of a Debye spectrum with the same mean frequency, and can lie far from the usual one, which rests on the sound waves.", "Wavevectors q are in the reciprocal axes of the conventional cell. After ≡ comes the shortest equivalent one.", "The values leave out spin–orbit coupling.", "The remaining notes are on the crystal's structure and ground state.", "The ground state's two gaps alone don't show whether spin–orbit coupling has inverted the bands.", "Without spin–orbit coupling, a narrow gap in r²SCAN+rVV10 of a compound of Sb, Te, Hg or Tl can be too wide as well as too narrow.", "With spin–orbit coupling a gap in r²SCAN+rVV10 is usually too narrow, unless the bands are inverted, so it needn't be nearer the real one than the gap without."], "values": {"has_imaginary_modes": false, "highest_frequency_cm-1": 161, "optical_frequencies_at_gamma_cm-1": [21, 21, 27, 27, 30, 35, 39, 40, 44, 45, 93, 96, 101, 101, 104, 122, 123, 125, 126, 127, 131, 134, 136, 139, 140, 146, 146, 147, 147, 153, 153, 154, 155], "highest_longitudinal_frequency_at_gamma_cm-1": 161, "frequencies_at_zone_boundary_cm-1": {"q = (1, 0, 0) ≡ (0, 1, 0)": [19, 20, 22, 22, 23, 26, 28, 31, 37, 37, 43, 43, 64, 68, 94, 97, 102, 113, 124, 124, 126, 129, 130, 130, 136, 140, 142, 145, 145, 145, 148, 148, 153, 154, 154, 155], "q = (0, 0, 1/2)": [20, 20, 20, 20, 26, 26, 34, 34, 40, 40, 43, 43, 68, 68, 97, 97, 102, 102, 123, 123, 126, 126, 130, 130, 137, 137, 139, 139, 147, 147, 152, 152, 154, 154, 156, 156], "q = (1/2, 1/2, 1/2)": [20, 20, 22, 23, 26, 28, 30, 33, 35, 36, 38, 40, 73, 77, 87, 91, 99, 111, 124, 127, 128, 130, 130, 134, 138, 141, 142, 145, 145, 146, 147, 148, 152, 153, 153, 154], "q = (1/2, 1/2, 0)": [21, 24, 25, 26, 27, 29, 35, 35, 38, 40, 43, 45, 66, 72, 91, 95, 99, 100, 124, 125, 126, 128, 129, 132, 138, 141, 141, 144, 146, 147, 150, 151, 153, 154, 154, 155], "q = (1, 0, 1/2) ≡ (0, 1, 1/2)": [22, 22, 27, 27, 30, 30, 34, 34, 38, 38, 42, 42, 79, 79, 86, 86, 96, 96, 126, 126, 128, 128, 132, 132, 141, 141, 145, 145, 146, 146, 149, 149, 152, 152, 153, 153]}, "dispersion_cm-1": {"(ζ, 0, 0)": {"ζ = 0": [0, 0, 0, 21, 21, 27, 27, 31, 35, 39, 40, 44, 45, 93, 97, 101, 101, 104, 122, 123, 125, 127, 128, 131, 136, 139, 140, 143, 146, 146, 147, 151, 153, 154, 154, 160], "ζ = 1/2*": [19, 21, 24, 26, 28, 30, 32, 34, 35, 42, 43, 45, 66, 81, 83, 95, 101, 102, 123, 125, 126, 129, 129, 131, 138, 139, 144, 145, 146, 147, 149, 150, 153, 154, 154, 155], "ζ = 1": [19, 20, 22, 22, 23, 26, 28, 31, 37, 37, 43, 43, 64, 68, 94, 97, 102, 113, 124, 124, 126, 129, 130, 130, 136, 140, 142, 145, 145, 145, 148, 148, 153, 154, 154, 155]}, "(0, ζ, 0)": {"ζ = 0": [0, 0, 0, 21, 21, 27, 27, 30, 35, 40, 40, 44, 45, 93, 96, 101, 101, 104, 123, 125, 125, 126, 127, 133, 134, 139, 139, 145, 145, 146, 147, 151, 153, 154, 155, 160], "ζ = 1/2*": [13, 21, 22, 25, 27, 28, 29, 31, 34, 37, 38, 41, 44, 86, 92, 96, 106, 111, 122, 124, 126, 127, 129, 131, 136, 140, 142, 144, 145, 147, 148, 150, 151, 153, 154, 158], "ζ = 1": [19, 20, 22, 22, 23, 26, 28, 31, 37, 37, 43, 43, 64, 68, 94, 97, 102, 113, 124, 124, 126, 129, 130, 130, 136, 140, 142, 145, 145, 145, 148, 148, 153, 154, 154, 155]}, "(0, 0, ζ)": {"ζ = 0": [0, 0, 0, 21, 21, 27, 28, 30, 35, 39, 40, 44, 45, 93, 96, 101, 101, 104, 122, 125, 125, 127, 131, 132, 135, 136, 140, 140, 146, 147, 147, 153, 153, 154, 155, 160], "ζ = 1/4*": [12, 13, 21, 22, 26, 27, 33, 34, 38, 40, 41, 42, 43, 87, 97, 100, 101, 102, 123, 124, 125, 126, 131, 131, 136, 136, 139, 140, 147, 147, 149, 153, 153, 154, 154, 159], "ζ = 1/2": [20, 20, 20, 20, 26, 26, 34, 34, 40, 40, 43, 43, 68, 68, 97, 97, 102, 102, 123, 123, 126, 126, 130, 130, 137, 137, 139, 139, 147, 147, 152, 152, 154, 154, 156, 156]}}, "density_of_states": {"bin_width_cm-1": 10, "percent_of_modes": [0, 2, 15, 12, 5, 1, 1, 2, 3, 6, 4, 0, 13, 8, 16, 13, 0]}, "mean_frequency_cm-1": 95, "mean_frequency_by_element_cm-1": {"Hg": 59, "Cd": 94, "Te": 108}, "debye_temperature_of_the_mean_frequency_K": 183, "widest_gap_cm-1": 9, "branch_groups": [{"branches": 18, "range_cm-1": [0, 113], "kinetic_energy_percent": {"Cd": 38, "Te": 35, "Hg": 28}}, {"branches": 18, "range_cm-1": [122, 161], "kinetic_energy_percent": {"Te": 65, "Cd": 29}}], "zero_point_energy_meV_per_atom": 17.7, "vibrational_free_energy_meV_per_atom": {"50 K": 15, "100 K": 5, "200 K": -29, "298 K": -75, "600 K": -261, "1000 K": -568}, "vibrational_entropy_J_per_K_mol_atoms": {"50 K": 12.4, "100 K": 24.7, "200 K": 40.3, "298 K": 49.9, "600 K": 67.1, "1000 K": 79.8}, "isochoric_heat_capacity_J_per_K_mol_atoms": {"50 K": 14.0, "100 K": 20.8, "200 K": 23.7, "298 K": 24.4, "600 K": 24.8, "1000 K": 24.9}, "isochoric_specific_heat_at_298_K_J_per_g_K": 0.181, "mean_on_site_force_constant_N_per_m": {"Hg": 62, "Cd": 76, "Te": 105}, "rms_displacement_along_one_axis_at_298_K_Å": {"Hg": 0.194, "Cd": 0.164, "Te": 0.143}, "rms_displacement_along_one_axis_at_0_K_Å": {"Hg": 0.049, "Cd": 0.05, "Te": 0.043}, "rms_displacement_by_axis_at_298_K_Å": {"Hg": {"a": 0.193, "b": 0.195, "c": 0.194}, "Cd": {"a": 0.164, "b": 0.162, "c": 0.164}, "Te": {"a": 0.143, "b": 0.141, "c": 0.143}}}, "structure": {"cell": {"a": 7.985, "b": 13.828, "c": 7.989, "beta": 109.52}, "sites": [["Hg", "4a", 0, 0.0832, 0], ["Cd", "4a", -0.0007, 0.4168, 0.0005], ["Cd", "4a", 0.0005, 0.25, 0.5005], ["Te", "4a", 0.3751, 0.2497, 0.6261], ["Te", "4a", 0.3744, 0.4164, 0.1247], ["Te", "4a", 0.3759, 0.0835, 0.126]], "relaxed_in": "r²SCAN+rVV10", "starting_structure": "a calculated one from the Alexandria database"}, "ground_state": {"method": "r²SCAN+rVV10", "program": "dft", "energy_above_hull_meV_per_atom": 4, "magnetic_order": "none"}, "notes_on_the_results": {"notes": ["For the interpolation, each force constant, apart from the dipoles' part, which is summed by Ewald's method, is shared among its pair's periodic images, with weights that fall as the seventh power of their distance, and the shares are then adjusted to meet Born and Huang's conditions of rotational invariance and zero stress. That leaves the modes at the superlattice's own wavevectors as they were calculated.", "The zone's boundary is listed only where a wave doubles the cell. The softest mode there has 62% of its kinetic energy on Hg and 31% on Te. Hg moves furthest.", "The dispersion's lines are in the reciprocal axes of the conventional cell, and run from Γ up to the wave that doubles the primitive cell. A point with * is interpolated, which is least sure for the lowest branches, and can make a real mode imaginary, or an imaginary one real. At ζ = 0 the longitudinal modes have their shift for that direction."]}, "run_times": {"this_property": ["r²SCAN+rVV10 single point, 163 runs: from 31 s (12 atoms, 192 k-points) to 2.2 min (24 atoms, 96 k-points) on 16 vCPUs (AMD EPYC), summing to 3.5 h.", "r²SCAN DFPT permittivity and Born charges with their ground state (12 atoms, 96 k-points, further k-points of its own for the field's response): 4.5 min on 16 vCPUs (AMD EPYC).", "phonopy, phonon spectrum and thermal properties from given force constants (12 atoms): 2 s on 4 vCPUs (AMD EPYC).", "phonopy, phonon spectrum and thermal properties from given force constants (12 atoms): 12 s on 1 vCPU (Intel Xeon).", "phonopy, phonon density of states from given force constants (12 atoms): 3 s on 1 vCPU (Intel Xeon).", "phonopy, phonon dispersion from given force constants (12 atoms): 1 s on 1 vCPU (Intel Xeon).", "Together these used 57 vCPU-hours."]}}